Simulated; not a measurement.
{"formula": "PdAgSn", "space_group": "P4/nmm", "property": "electric field gradients and quadrupole couplings", "method": {"name": "r²SCAN", "program": "our DFT code", "known_error": "In our tests on 74 crystals, 83 quadrupole couplings of various elements lay typically 10% from the measured ones, and within 25% four times in five, though small ones can be far off."}, "notes": ["The gradients are for atoms at rest. Vzz is the tensor's principal value of largest size. A coupling is the size of eQVzz/h, for the isotope's tabulated quadrupole moment Q (Stone, IAEA, INDC(NDS)-0833, 2021).", "Spin–orbit coupling is left out, which can move the gradients at and beside Sn. In our tests it moved some heavy elements' by next to nothing, and Bi's in Bi₂Se₃ by over half.", "The gradient at Pd is what is left of large parts that cancel. In our repeats of gradients over 0.3 × 10²¹ V/m² that passed our other checks, our DFT code's and VASP's sizes differed by over a quarter at 3 of 36 sites of Pd and 12 of 55 of Pt."], "caution": "Some of these results are doubtful; see the notes after them.", "structure": {"origin_choice": 2, "cell": {"a": 3.556, "c": 8.73}, "sites": [["Pd", "2c", 0.25, 0.25, 0.091], ["Ag", "2c", 0.25, 0.25, 0.4254], ["Sn", "2c", 0.25, 0.25, 0.774]], "relaxed_in": "r²SCAN", "starting_structure": "a calculated one from the Alexandria database"}, "values": {"sites": {"Pd": {"Vzz_1e21_V_per_m2": -1.65, "asymmetry": 0.0, "Vzz_axis": "along c (along its bonds to Ag and Sn)", "isotope": "105Pd", "quadrupole_coupling_size_MHz": 26.4, "highest_NQR_line_MHz": 7.92}, "Ag": {"Vzz_1e21_V_per_m2": -4.51, "asymmetry": 0.0}, "Sn": {"Vzz_1e21_V_per_m2": -7.6, "asymmetry": 0.0}}}, "ground_state": {"method": "r²SCAN", "program": "our DFT code", "energy_above_hull_meV_per_atom": 122, "magnetic_order": "none"}, "notes_on_the_results": {"notes": ["By Löwdin's projections, Pd's d orbitals hold 9.41 electrons, and dxy + dx²−y² − (dxz + dyz)/2 − dz² is 0.00, with z along the axis of Vzz. These counts move charge from anions to cations, so they compare only between sites with like neighbours, and to about 0.03 electron. A positive imbalance makes Vzz more positive, but uneven p orbitals, which aren't counted, often outweigh it.", "At Ag and Sn, a coarser mesh of k-points may change the gradient by up to a quarter, or by 0.04 × 10²¹ V/m² where it is small."]}, "run_times": {"this_property": ["Our DFT code, r²SCAN single point with electric field gradients (6 atoms, 3,584 k-points): 31 s on 16 vCPUs (Intel Xeon).", "Our DFT code, r²SCAN single point with electric field gradients (6 atoms, 1,620 k-points): 55 s on 4 vCPUs (Intel Xeon).", "Our DFT code, r²SCAN single point (6 atoms, 768 k-points): 25 s on 4 vCPUs (Intel Xeon).", "Together these used 14 vCPU-minutes."]}}